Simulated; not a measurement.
{"formula": "AcPdSb", "space_group": "P6_3/mmc", "property": "electric field gradients and quadrupole couplings", "method": {"name": "r²SCAN+rVV10", "program": "our DFT code", "known_error": "In our tests on 74 crystals, 83 quadrupole couplings of various elements lay typically 10% from the measured ones, and within 25% four times in five, though small ones can be far off."}, "notes": ["The gradients are for atoms at rest. Vzz is the tensor's principal value of largest size. A coupling is the size of eQVzz/h, for the isotope's tabulated quadrupole moment Q (Stone, IAEA, INDC(NDS)-0833, 2021).", "Spin–orbit coupling is left out, which can move the gradients at and beside Sb. In our tests it moved some heavy elements' by next to nothing, and Bi's in Bi₂Se₃ by over half.", "The gradient at Pd is what is left of large parts that cancel. In our repeats of gradients over 0.3 × 10²¹ V/m² that passed our other checks, our DFT code's and VASP's sizes differed by over a quarter at 3 of 36 sites of Pd and 12 of 55 of Pt.", "We haven't compared a gradient at Ac with measurement, so the known error doesn't cover it."], "caution": "Some of these results are doubtful; see the notes after them.", "values": {"sites": {"Ac": {"Vzz_1e21_V_per_m2": -2.2, "asymmetry": 0.0}, "Pd": {"Vzz_1e21_V_per_m2": 15.5, "asymmetry": 0.0, "isotope": "105Pd", "quadrupole_coupling_size_MHz": 248, "highest_NQR_line_MHz": 74.3}, "Sb": {"Vzz_1e21_V_per_m2": -10.0, "asymmetry": 0.0, "Vzz_axis": "along c", "isotope": "121Sb", "quadrupole_coupling_size_MHz": 131, "highest_NQR_line_MHz": 39.4}}}, "structure": {"cell": {"a": 4.673, "c": 8.599}, "sites": [["Ac", "2a", 0, 0, 0], ["Pd", "2c", "1/3", "2/3", 0.25], ["Sb", "2d", "1/3", "2/3", 0.75]], "relaxed_in": "r²SCAN+rVV10", "starting_structure": "a calculated one from the Alexandria database"}, "ground_state": {"method": "r²SCAN+rVV10", "program": "our DFT code", "energy_above_hull_meV_per_atom": 0, "magnetic_order": "none"}, "notes_on_the_results": {"notes": ["By Löwdin's projections, Sb's p orbital along the axis of Vzz holds 1.31 electrons, and the two across it 1.19 each on average. These counts move charge from anions to cations, so they compare only between sites with like neighbours, and to about 0.03 electron. In our tests an imbalance of under 0.2 electron followed the gradient poorly.", "At Ac and Pd, a coarser mesh of k-points may change the gradient by up to a quarter, or by 0.04 × 10²¹ V/m² where it is small."]}, "run_times": {"this_property": ["Our DFT code, r²SCAN+rVV10 single point with electric field gradients (6 atoms, 3,000 k-points): 20 s on 16 vCPUs (Intel Xeon).", "Our DFT code, r²SCAN+rVV10 single point with electric field gradients (6 atoms, 1,568 k-points): 41 s on 4 vCPUs (Intel Xeon).", "Our DFT code, r²SCAN+rVV10 single point (6 atoms, 726 k-points): 46 s on 4 vCPUs (Intel Xeon).", "Together these used 11 vCPU-minutes."]}}